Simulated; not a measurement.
{"formula": "Ni4Rh3Ir4", "space_group": "Immm", "property": "magnetic ground state among collinear orders", "method": {"name": "r²SCAN", "program": "dft", "known_error": "On metals of V to Ni other than oxides and halides in our tests, it told rightly whether a magnet has a net moment or is an antiferromagnet in 82 of 96, made strong magnets' net moments 14% too large on average, and gave moments to 13 of 22 that have no magnetic order. Its competing phases and elements may have used any of our builds. Put on one zero, their energies agreed within 0.13 meV per atom in nine of ten, but about one magnetic run in fifty ended in another state."}, "notes": ["The moments are spins alone, and a site's is that within a sphere whose radius is about 0.4 of its atom's shortest bond.", "A label such as Ni1 counts that element's sites, in the structure's order.", "The values with spin–orbit coupling rest on a further run, with no atom moved and the spins started along c. All the others leave it out.", "Plain r²SCAN's moments in the antiferromagnetic metals that we tested were about right where the measured ones are large, but 1 to 2 μB too high where those are about 2 μB or less. Plain r²SCAN also gives moments, small or large, to many metals that have no magnetic order."], "caution": "Some of these results are doubtful; see the notes after them.", "structure": {"cell": {"a": 2.682, "b": 3.655, "c": 28.789}, "sites": [["Ni", "4i", 0, 0, 0.1824], ["Ni", "4i", 0, 0, 0.4546], ["Rh", "2a", 0, 0, 0], ["Rh", "4i", 0, 0, 0.3637], ["Ir", "4i", 0, 0, 0.0894], ["Ir", "4i", 0, 0, 0.2734]], "relaxed_in": "r²SCAN", "starting_structure": "a calculated one from the Alexandria database"}, "values": {"magnetic_order": "antiferromagnetic", "kind_of_order_is_decided_in_this_method": false, "net_moment_μB_per_formula_unit": 0.0, "site_moments_μB": {"Ni1": [0.16, -0.16], "Ni2": [0.4, -0.4], "Rh1": [0.33, -0.33], "Rh2": [0.11, -0.11]}, "with_spin_orbit": {"sizes_of_spin_moments_μB": {"Ni": {"from": 0.12, "to": 0.45}, "Rh": {"from": 0.09, "to": 0.39}}}, "without_it_on_the_same_k_points": {"sizes_of_spin_moments_μB": {"Ni": {"from": 0.16, "to": 0.46}, "Rh": {"from": 0.12, "to": 0.39}}}, "list_of_orders": [{"order": "another order (0.4 μB on only half of the Ni)", "energy_meV_per_magnetic_atom": -0.5}, {"order": "parallel spins (0.4 μB on only half of the Ni)", "energy_meV_per_magnetic_atom": 0}, {"order": "spins opposed in all of the Ni2–Ni2 pairs at 2.61 Å (0.3 μB on only half of the Ni and no moment on Rh)", "energy_meV_per_magnetic_atom": 1.9}]}, "ground_state": {"method": "r²SCAN", "program": "dft", "energy_above_hull_meV_per_atom": 35}, "notes_on_the_results": {"notes": ["By their coarse meshes of k-points, the list's energies can be several meV off.", "The magnetic order is undecided, since the lowest states are too close to rank with confidence. One of them has a net moment of 0.5 μB per formula unit, and the values are for another. Spins are parallel out to 11.63 Å, and opposed in all of the Ni2–Ni2 pairs at 12.00 Å and in none at 12.21 Å. That leaves out the Ni atoms with smaller moments. The spins form (001) layers 1.3 to 11.8 Å apart, three up and three down. DFT often gives a metal weak moments that the real one lacks, so this one's may not be real.", "This is the lowest state found from 13 collinear starts. The list's distances and energies, per magnetic atom, are from rougher runs with fewer k-points, on the structure relaxed from parallel spins. The order that ends lowest has none of Ni2–Ni2 at 2.61 Å, all of Ni1–Ni1 at 4.50 Å and none at 4.53 Å opposed. With the full k-points, and relaxed only where that promised a gain, this state lies 0.3 meV per magnetic atom below parallel spins. Relaxing this order promised next to no gain, so its structure is the one to which the parallel start relaxed. The list leaves out the state without moments, which lies at +2.5. The atoms that count as magnetic here are half of the Ni and 1/3 of the Rh."]}}